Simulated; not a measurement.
{"material": "amorphous Si₅₂Ge₃₃Sr₁₅ oxide", "family": "silicate glasses and oxynitrides", "design": {"base": "Si", "second": "Ge", "second_percent": 33, "third": "Sr", "third_percent": 15, "fourth": null, "fourth_percent": 0, "nitrogen": 0}, "nominal_atomic_percent": {"Ge": 11.58, "O": 64.91, "Si": 18.25, "Sr": 5.26}, "method": "One cell of this glass, which learned potentials quenched from the melt and DFT then relaxed. One cell's values scatter about the glass's. Springs kept the hot anions from pairing. So fast a quench leaves more disorder than a real glass has, and the composition may really crystallise or unmix. VASP then calculated the cells in r²SCAN+rVV10 at one k-point, without spin. A cell counts as relaxed if no force is over 0.15 eV/Å. A learned potential proposes how the ions follow a strain or a field, and directions in which it slides are pinned. That can leave one cell's modulus a fifth too high. The moduli are Voigt's averages, an upper bound. Neighbours are counted within 1.32 times the cation's usual distance to its three nearest anions, and their means are over the cations. The mean bond length averages each kind of bond's median. The formation energy is from the elements' crystals and molecules, whose runs had their own cutoff and k-meshes, with no correction. The electrons' responses are plain r²SCAN's. The spectrum is of independent electrons on a finer mesh, with the empty bands raised by HSE06's shift. Tauc's line is fitted where α is 30,000 to 200,000 per cm, and no gap is given where it ends well below the cells' lowest transitions. The index is at 633 nm, from ε∞ in a finite field, with that spectrum's dispersion.", "check_against_measurements": {"summary": "Against measurements on dense films and bulk glasses of oxides and oxynitrides, this method's mean error, and its root-mean-square error in a change, were: density 1% low and 5% (45 cases); Young's modulus 18% low and 21% (29 cases); index 1% high and 3% (34 cases); dielectric constant κ 3% low and 37% (76 cases); Tauc gap 13% low and 23% (31 cases, and 1 with no value). Over amorphous materials of all sorts, they were 1% high and 2% for 50 bond lengths, and 1% high and 13% for 53 coordination numbers. No formation energy or thermal conductivity was compared.", "properties": {"density": {"bar": "met", "least_change_taken_as_resolved": "12%"}, "Young's modulus": {"bar": "missed, with an error in a change of 21% (23% among films), against a bar of 11% and 64% for predicting no change", "least_change_taken_as_resolved": "26%"}, "refractive index": {"bar": "missed, with an error in a change of 4.1% among films, against a bar of 3.5% and 19% for predicting no change", "least_change_taken_as_resolved": "7%"}, "dielectric constant κ": {"bar": "missed, with an error in a change of 37% (45% among films), against a bar of 15% and 90% for predicting no change", "least_change_taken_as_resolved": "57%"}, "Tauc gap": {"bar": "missed, with an error in a change of 23%, against a bar of 9% and 39% for predicting no change", "least_change_taken_as_resolved": "26%"}, "mean bond length": {"bar": "missed, with an error in a change of 2.7% among films, against a bar of 2% and 22% for predicting no change", "least_change_taken_as_resolved": "4%"}, "mean coordination number": {"bar": "missed, with an error in a change of 13% (15% among films), against a bar of 10% and 69% for predicting no change", "least_change_taken_as_resolved": "17%"}}}, "atoms_in_the_cell": {"Ge": 12, "O": 65, "Si": 18, "Sr": 5}, "density_g_per_cm3": 3.235, "youngs_modulus_gpa": 57.178, "mean_coordination": 4.371, "mean_bond_length_angstrom": 1.857, "formation_energy_ev_per_atom": -2.596, "bulk_modulus_gpa": 38.676, "shear_modulus_gpa": 22.805, "failures": [], "structure_from_the_learned_potential": {"cubic_cell_side_angstrom": 11.406, "positions_angstrom": {"Ge": [[1.388, 9.386, 9.643], [8.484, 8.999, 8.869], [8.549, 9.494, 5.685], [5.732, 0.64, 7.562], [10.483, 7.653, 10.506], [3.443, 6.527, 6.174], [4.44, 9.607, 9.127], [8.056, 4.778, 2.525], [9.637, 6.481, 4.897], [11.298, 8.833, 4.109], [9.544, 9.056, 1.581], [6.029, 5.382, 7.392]], "O": [[2.571, 3.001, 8.121], [10.663, 5.942, 10.64], [0.212, 8.891, 10.944], [4.252, 5.049, 0.794], [9.134, 10.393, 9.702], [7.094, 9.817, 4.773], [2.084, 10.607, 10.923], [1.413, 9.55, 4.436], [3.75, 0.656, 0.956], [8.82, 4.451, 0.948], [7.321, 1.231, 8.021], [11.241, 3.41, 1.665], [2.381, 3.295, 11.329], [5.237, 6.494, 6.31], [6.43, 5.392, 2.225], [6.538, 6.014, 8.913], [2.105, 2.101, 2.467], [11.237, 7.166, 4.663], [4.464, 3.921, 9.824], [0.087, 2.524, 4.155], [0.603, 5.051, 8.635], [9.25, 7.903, 0.334], [5.416, 0.854, 5.849], [7.572, 0.195, 2.85], [4.677, 7.277, 2.163], [2.817, 5.881, 7.682], [0.307, 10.523, 8.746], [4.668, 1.59, 8.576], [8.237, 8.932, 2.693], [9.982, 1.058, 8.346], [7.726, 3.267, 3.283], [9.438, 4.618, 8.453], [9.269, 1.923, 0.745], [7.988, 9.522, 7.333], [1.231, 7.639, 9.032], [11.08, 8.846, 2.378], [10.581, 3.48, 10.479], [5.792, 9.712, 2.405], [3.053, 5.344, 5.001], [4.705, 7.876, 9.274], [3.911, 0.398, 3.55], [5.521, 10.374, 8.011], [3.278, 2.211, 5.304], [3.935, 8.888, 4.047], [2.6, 5.763, 10.306], [9.399, 10.689, 0.979], [10.092, 9.858, 4.863], [6.056, 6.774, 11.369], [3.215, 10.815, 5.808], [8.794, 0.191, 6.055], [9.986, 5.046, 5.883], [9.738, 7.797, 8.909], [2.856, 8.169, 6.22], [10.969, 0.596, 10.74], [3.372, 9.449, 1.505], [4.7, 10.296, 10.732], [7.135, 8.501, 9.808], [2.803, 9.771, 8.612], [5.069, 3.903, 7.285], [8.633, 7.646, 5.675], [11.231, 0.865, 2.068], [9.04, 5.956, 3.338], [7.485, 4.839, 6.584], [4.74, 2.599, 2.439], [9.052, 2.712, 6.607]], "Si": [[10.021, 3.416, 0.61], [4.123, 3.146, 8.423], [0.531, 2.279, 2.655], [5.345, 6.129, 1.254], [4.454, 8.829, 2.538], [6.097, 7.269, 9.849], [3.595, 1.5, 2.371], [1.843, 6.144, 8.94], [8.976, 4.315, 6.93], [10.427, 11.276, 9.357], [10.257, 0.596, 0.803], [3.895, 0.753, 5.155], [3.464, 10.571, 0.357], [7.172, 10.09, 3.171], [2.855, 9.378, 5.14], [10.667, 4.796, 9.508], [3.363, 4.455, 10.958], [8.759, 1.212, 7.269]], "Sr": [[1.493, 3.647, 5.985], [1.811, 1.582, 9.963], [9.233, 1.501, 4.127], [6.699, 1.808, 1.399], [4.978, 3.909, 4.428]]}}, "structure_relaxed_by_dft": {"cubic_cell_side_angstrom": 11.358, "positions_angstrom": {"Ge": [[1.344, 9.311, 9.589], [8.384, 8.99, 8.855], [8.484, 9.511, 5.668], [5.708, 0.662, 7.568], [10.361, 7.592, 10.47], [3.443, 6.53, 6.147], [4.389, 9.557, 9.09], [8.049, 4.747, 2.52], [9.61, 6.488, 4.883], [11.265, 8.834, 4.114], [9.509, 9.002, 1.599], [6.032, 5.396, 7.342]], "O": [[2.565, 3.004, 8.053], [10.606, 5.887, 10.567], [0.168, 8.803, 10.887], [4.159, 5.015, 0.819], [9.046, 10.395, 9.676], [7.011, 9.791, 4.757], [2.025, 10.477, 10.91], [1.409, 9.593, 4.463], [3.661, 0.592, 0.977], [8.809, 4.427, 0.935], [7.295, 1.26, 8.035], [11.249, 3.427, 1.646], [2.405, 3.171, 11.216], [5.235, 6.53, 6.29], [6.396, 5.294, 2.194], [6.558, 6.018, 8.869], [2.169, 2.185, 2.509], [11.224, 7.168, 4.681], [4.44, 4.003, 9.749], [0.091, 2.526, 4.139], [0.578, 5.024, 8.536], [9.154, 7.841, 0.364], [5.424, 0.898, 5.853], [7.528, 0.196, 2.814], [4.671, 7.196, 2.235], [2.842, 5.832, 7.652], [0.252, 10.426, 8.677], [4.656, 1.623, 8.601], [8.194, 8.895, 2.704], [9.951, 1.07, 8.29], [7.742, 3.232, 3.283], [9.37, 4.561, 8.393], [9.298, 1.903, 0.771], [7.888, 9.483, 7.312], [1.239, 7.603, 8.934], [11.056, 8.789, 2.378], [10.545, 3.437, 10.411], [5.741, 9.656, 2.381], [3.07, 5.355, 4.955], [4.641, 7.816, 9.209], [3.915, 0.398, 3.559], [5.492, 10.352, 8.014], [3.294, 2.245, 5.282], [3.919, 8.844, 4.087], [2.5, 5.706, 10.284], [9.425, 10.644, 0.997], [10.029, 9.871, 4.809], [5.965, 6.716, 11.325], [3.236, 10.805, 5.838], [8.707, 0.169, 6.044], [9.979, 5.031, 5.838], [9.625, 7.765, 8.871], [2.816, 8.159, 6.248], [10.971, 0.585, 10.67], [3.315, 9.328, 1.54], [4.642, 10.194, 10.72], [7.038, 8.508, 9.818], [2.759, 9.81, 8.573], [5.084, 3.901, 7.232], [8.6, 7.654, 5.652], [11.304, 0.869, 2.036], [9.006, 5.963, 3.315], [7.466, 4.851, 6.492], [4.8, 2.547, 2.382], [8.997, 2.693, 6.527]], "Si": [[10.023, 3.404, 0.599], [4.112, 3.183, 8.37], [0.585, 2.304, 2.647], [5.288, 6.063, 1.271], [4.423, 8.753, 2.572], [6.04, 7.24, 9.817], [3.615, 1.486, 2.361], [1.822, 6.1, 8.878], [8.944, 4.295, 6.853], [10.368, 11.234, 9.307], [10.3, 0.583, 0.799], [3.905, 0.781, 5.155], [3.401, 10.453, 0.396], [7.113, 10.05, 3.155], [2.847, 9.373, 5.172], [10.61, 4.744, 9.43], [3.311, 4.415, 10.908], [8.71, 1.221, 7.237]], "Sr": [[1.484, 3.694, 5.926], [1.931, 1.436, 9.814], [9.238, 1.43, 4.09], [6.746, 1.797, 1.316], [5.0, 3.895, 4.368]]}}, "run_times": ["melt and quench on the learned potential PET-MAD-S 1.6 (with VASP's single points, to correct its pressure), 6 runs (97 to 100 atoms): 6,847 to 11,941 s each on 4 vCPUs (AMD EPYC).", "r²SCAN+rVV10 relaxation in VASP, 6 runs (97 to 100 atoms): 869 to 5,633 s each on 16 vCPUs (AMD EPYC, Intel Xeon).", "r²SCAN response to a field in VASP, 4 runs (97 to 100 atoms): 1,258 to 2,878 s each on 16 vCPUs (AMD EPYC, Intel Xeon).", "r²SCAN response to a field in VASP (again, by damped steps, as the Born charges had missed their sum rule), 3 runs (99 to 100 atoms): 3,590 to 4,138 s each on 16 vCPUs (AMD EPYC).", "r²SCAN+rVV10 force constants in VASP, 4 runs (97 to 100 atoms): 1,132 to 1,821 s each on 16 vCPUs (AMD EPYC).", "r²SCAN+rVV10 elastic constants in VASP, 6 runs (97 to 100 atoms): 1,649 to 2,360 s each on 16 vCPUs (AMD EPYC, Intel Xeon).", "HSE06 levels in VASP, 4 runs (97 to 100 atoms): 199 to 600 s each on 16 vCPUs (AMD EPYC, Intel Xeon).", "r²SCAN optical spectrum in VASP, 4 runs (97 to 100 atoms): 732 to 2,353 s each on 16 vCPUs (AMD EPYC)."]}